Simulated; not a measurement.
{"formula": "Mg4Ag3Al", "space_group": "P4/mmm", "property": "optical response and colour of a metal", "method": {"name": "r²SCAN", "program": "dft", "known_error": "In our tests on 21 metals, its reflectance near 633 nm missed the measured one by 4 percentage points in the median, but by 19 to 28 in copper, TiN and AuAl₂, and in an earlier test by 38 in VN."}, "notes": ["The spectrum is that of independent particles, without local fields or spin–orbit coupling. The free electrons' damping isn't calculated, but taken as 0.1 eV. The transitions between bands are smeared by 0.1 eV, and their lifetimes, which would smooth peaks and dips, are left out.", "A reflectance is a flat surface's at normal incidence, and the colour is that of its mirror reflection in daylight. They and ε are means over polarisations. The film is free-standing and has that mean ε, and the sunlight is AM1.5G. The sphere is far smaller than the wavelength, and a value for a range is a mean over photon energy.", "r²SCAN puts the filled d bands of Ag too high, so any transitions from them begin too low, in a true metal by some tenths of an eV.", "The lowest plasmon is taken as the first energy at which ε₁ rises through zero with an ε₂ under 2, or under 5 if that zero is sharp. The strongest peak of energy loss can lie far higher. Over 8 eV ε₁ often grazes zero, so the plasmon can be many eV wide, and another zero could have counted. Its energy hasn't been tested against measurement."], "values": {"unscreened_plasma_energy_of_free_electrons_eV": 7.28, "least_unscreened_plasma_energy_over_polarisations_eV": 7.11, "polarisation_of_plasmon_and_onset": "none, as they are those of the mean ε", "lowest_plasmon_eV": 9.46, "interband_onset_eV": null, "reflectance_percent": {"450 nm": 81, "550 nm": 85, "633 nm": 83, "650 nm": 82}, "permittivity_at_633_nm": {"ε1": -30, "ε2": 20}, "interband_ε2": {"0.5 eV": 72, "0.75 eV": 35, "1 eV": 26, "1.25 eV": 39, "1.5 eV": 38, "2 eV": 17, "3 eV": 6.0, "5 eV": 1.6}, "plasmonic_quality_−ε1/ε2_at_633_nm": 1.5, "colour_CIELAB": {"L*": 93, "a*": -1, "b*": 2, "C*": 2}, "sunlight_absorbed_by_an_opaque_piece_percent": 18, "daylight_through_a_10_nm_film_percent": 20, "width_of_hyperbolic_range_eV": 0.0, "absorption_of_a_small_sphere_in_water_um2_per_um3": {"400 to 700 nm": 8.6, "700 to 1350 nm": 2.5}, "mean_interband_ε2_from_800_to_2500_nm": 37}, "structure": {"cell": {"a": 3.335, "c": 13.14}, "sites": [["Mg", "2g", 0, 0, 0.1238], ["Mg", "2g", 0, 0, 0.3678], ["Ag", "1c", 0.5, 0.5, 0], ["Ag", "2h", 0.5, 0.5, 0.2488], ["Al", "1d", 0.5, 0.5, 0.5]], "relaxed_in": "r²SCAN", "starting_structure": "a calculated one from the Alexandria database"}, "ground_state": {"method": "r²SCAN", "program": "dft", "energy_above_hull_meV_per_atom": 42, "magnetic_order": "none"}, "notes_on_the_results": {"notes": ["The free electrons' plasma energy is 7.28 eV (7.4 across c and 7.1 along c). With the transitions between bands, the lowest plasmon lies at 9.46 eV, where the mean ε₁ rises through zero and ε₂, with the free electrons' part, is 1.0.", "Up to 8 eV, the mean ε₂ of the transitions between bands has a local peak of 38 at 1.4 eV. It is already over 1 at 0.3 eV, the lowest energy that is looked at, so no onset is given. A clear window, in which it stays under 1 just above the plasmon, is looked for only where the plasmon lies under 5 eV.", "Between 0.5 and 5 eV, a small sphere of it in water absorbs with its most prominent peak at 4.96 eV, where its cross-section for each volume is 312 μm² per μm³ and ε is −3.4 + 1.6i. The sphere's plasmon needs ε₁ near −3.5 and a small ε₂."]}, "run_times": {"this_property": ["r²SCAN single point with independent-particle optics (8 atoms, 392 k-points, 96 bands, k·p interpolation between the k-points): 64 s on 4 vCPUs (AMD EPYC)."]}}